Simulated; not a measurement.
{"material": "amorphous Sc₀.₈Ga₀.₂O₁.₅ on GaN", "family": "amorphous insulators on GaN and silicon carbide", "design": {"channel": "GaN", "host": "Sc", "guest": "Ga", "share": 0.2, "nitrogen": 0}, "what": "one periodic stack of amorphous Sc₀.₈Ga₀.₂O₁.₅ and GaN(0001), with two interfaces", "formula": "Ga129Sc37H18N120O78", "method": "Quenched from the melt with the learned potential PET-MAD, and partly relaxed in r²SCAN with the channel's inner planes held. The barriers use this stack's line-up, HSE06 edges for the channel, and dielectric-dependent PBE0 edges for the vibrating glass. The channel is two mirrored halves, whose backs are capped with hydrogen and face each other across a gap.", "check_against_measurements": {"summary": "Barriers for holes were compared with 18 photoemission values from three groups, mostly of simple oxides on GaN. A change of insulator within one group's values was 0.63 eV off, against 1.03 eV for predicting no change, but among the metal oxides alone it was hardly better than predicting no change. Barriers for electrons failed the same check (1.6 eV off, no better than no change), and oxynitrides, the interface's own dipole and the other properties are unchecked.", "properties": {"barrier for holes": {"bar": "missed, with an error in a change of 0.63 eV, where 0.5 was allowed and predicting no change gives 1.03", "least_change_taken_as_resolved": "0.65 eV"}}, "failed": {"barrier for electrons": "an error in a change of 1.63 eV, against a bar of 0.50 and 1.60 for predicting no change"}}, "known_limit": "Against 12 measured cases on GaN and SiC, ten of this method's conduction edges were within about 0.8 eV, as often high as low. MgO's was about 3 eV too low, and that of an oxide of Al and Ti 1.5 eV too high. So a change in the barrier for electrons between insulators was no better than predicting none.", "caveats": ["By our own rule, a cell is partly crystallised if its cations' strongest Bragg peak is over half a perfect crystal's. Glassy ones have 0.15 to 0.4 of it, and some lie between.", "The hybrid's gaps of these glasses can miss those of real films by about 2 eV either way. Silica's is 9.9 eV against a measured 8.9 (Afanas'ev and Stesmans, 2000), and MgO's barriers on GaN are 2.3 eV for holes and 0.1 for electrons, against a measured 1.2 and 2.8 (Supardan and colleagues, 2019)."], "quench_ps": 13.8, "partly_crystallised": false, "strongest_bragg_peak_of_the_cations": 0.362, "barriers_ev": {"electrons": 1.893, "holes": 0.727}, "r2scan_gap_at_one_k_point_ev": 1.781, "largest_force_left_ev_angstrom": 0.061, "structure_from_learned_potential": {"lattice_angstrom": [[9.567, 5.524, 0.0], [-9.567, 5.524, 0.0], [0.0, 0.0, 46.082]], "sites_fractional": [["Ga", 0.0028, 0.5011, 0.6075], ["Ga", 0.1677, 0.8336, 0.6092], ["Ga", 0.001, 0.0006, 0.6096], ["Ga", 0.168, 0.3332, 0.6082], ["Ga", 0.3316, 0.6645, 0.6075], ["Ga", 0.3359, 0.1681, 0.609], ["Ga", 0.5015, 0.5003, 0.6081], ["Ga", 0.6702, 0.834, 0.6077], ["Ga", 0.5002, 0.0017, 0.6072], ["Ga", 0.6661, 0.3301, 0.6074], ["Ga", 0.8348, 0.6693, 0.6081], ["Ga", 0.8329, 0.1661, 0.6081], ["N", 0.1674, 0.6683, 0.5943], ["N", 0.3322, 0.0, 0.5947], ["N", 0.1676, 0.1663, 0.5953], ["N", 0.3336, 0.4991, 0.5944], ["N", 0.5008, 0.8326, 0.5951], ["N", 0.501, 0.3336, 0.5945], ["N", 0.668, 0.667, 0.5944], ["N", 0.8359, 0.0013, 0.5948], ["N", 0.668, 0.1655, 0.5939], ["N", 0.8343, 0.5007, 0.5951], ["N", 0.0022, 0.8353, 0.5952], ["N", 0.0006, 0.3327, 0.5947], ["Ga", 0.1668, 0.6673, 0.5521], ["Ga", 0.3328, 0.0, 0.5524], ["Ga", 0.1667, 0.1663, 0.5527], ["Ga", 0.3334, 0.4997, 0.5522], ["Ga", 0.5003, 0.8332, 0.5524], ["Ga", 0.4998, 0.3331, 0.5523], ["Ga", 0.6668, 0.6666, 0.5522], ["Ga", 0.8341, 0.0003, 0.5524], ["Ga", 0.6671, 0.1666, 0.5519], ["Ga", 0.8334, 0.5002, 0.5524], ["Ga", 0.0006, 0.834, 0.5527], ["Ga", 0.0001, 0.3331, 0.5523], ["N", 0.0, 0.5, 0.5386], ["N", 0.1667, 0.8333, 0.5386], ["N", 0.0, 0.0, 0.5386], ["N", 0.1667, 0.3333, 0.5386], ["N", 0.3333, 0.6667, 0.5386], ["N", 0.3333, 0.1667, 0.5386], ["N", 0.5, 0.5, 0.5386], ["N", 0.6667, 0.8333, 0.5386], ["N", 0.5, 0.0, 0.5386], ["N", 0.6667, 0.3333, 0.5386], ["N", 0.8333, 0.6667, 0.5386], ["N", 0.8333, 0.1667, 0.5386], ["Ga", 0.0, 0.5, 0.4961], ["Ga", 0.1667, 0.8333, 0.4961], ["Ga", 0.0, 0.0, 0.4961], ["Ga", 0.1667, 0.3333, 0.4961], ["Ga", 0.3333, 0.6667, 0.4961], ["Ga", 0.3333, 0.1667, 0.4961], ["Ga", 0.5, 0.5, 0.4961], ["Ga", 0.6667, 0.8333, 0.4961], ["Ga", 0.5, 0.0, 0.4961], ["Ga", 0.6667, 0.3333, 0.4961], ["Ga", 0.8333, 0.6667, 0.4961], ["Ga", 0.8333, 0.1667, 0.4961], ["N", 0.1667, 0.6667, 0.4822], ["N", 0.3333, 1.0, 0.4822], ["N", 0.1667, 0.1667, 0.4822], ["N", 0.3333, 0.5, 0.4822], ["N", 0.5, 0.8333, 0.4822], ["N", 0.5, 0.3333, 0.4822], ["N", 0.6667, 0.6667, 0.4822], ["N", 0.8333, 1.0, 0.4822], ["N", 0.6667, 0.1667, 0.4822], ["N", 0.8333, 0.5, 0.4822], ["N", 0.0, 0.8333, 0.4822], ["N", 1.0, 0.3333, 0.4822], ["Ga", 0.1667, 0.6667, 0.4398], ["Ga", 0.3333, 1.0, 0.4398], ["Ga", 0.1667, 0.1667, 0.4398], ["Ga", 0.3333, 0.5, 0.4398], ["Ga", 0.5, 0.8333, 0.4398], ["Ga", 0.5, 0.3333, 0.4398], ["Ga", 0.6667, 0.6667, 0.4398], ["Ga", 0.8333, 1.0, 0.4398], ["Ga", 0.6667, 0.1667, 0.4398], ["Ga", 0.8333, 0.5, 0.4398], ["Ga", 0.0, 0.8333, 0.4398], ["Ga", 1.0, 0.3333, 0.4398], ["N", 0.0, 0.5, 0.4259], ["N", 0.1667, 0.8333, 0.4259], ["N", 0.0, 0.0, 0.4259], ["N", 0.1667, 0.3333, 0.4259], ["N", 0.3333, 0.6667, 0.4259], ["N", 0.3333, 0.1667, 0.4259], ["N", 0.5, 0.5, 0.4259], ["N", 0.6667, 0.8333, 0.4259], ["N", 0.5, 0.0, 0.4259], ["N", 0.6667, 0.3333, 0.4259], ["N", 0.8333, 0.6667, 0.4259], ["N", 0.8333, 0.1667, 0.4259], ["Ga", 0.0, 0.5, 0.3834], ["Ga", 0.1667, 0.8333, 0.3834], ["Ga", 0.0, 0.0, 0.3834], ["Ga", 0.1667, 0.3333, 0.3834], ["Ga", 0.3333, 0.6667, 0.3834], ["Ga", 0.3333, 0.1667, 0.3834], ["Ga", 0.5, 0.5, 0.3834], ["Ga", 0.6667, 0.8333, 0.3834], ["Ga", 0.5, 0.0, 0.3834], ["Ga", 0.6667, 0.3333, 0.3834], ["Ga", 0.8333, 0.6667, 0.3834], ["Ga", 0.8333, 0.1667, 0.3834], ["N", 0.1667, 0.6667, 0.3695], ["N", 0.3333, 1.0, 0.3695], ["N", 0.1667, 0.1667, 0.3695], ["N", 0.3333, 0.5, 0.3695], ["N", 0.5, 0.8333, 0.3695], ["N", 0.5, 0.3333, 0.3695], ["N", 0.6667, 0.6667, 0.3695], ["N", 0.8333, 1.0, 0.3695], ["N", 0.6667, 0.1667, 0.3695], ["N", 0.8333, 0.5, 0.3695], ["N", 0.0, 0.8333, 0.3695], ["N", 1.0, 0.3333, 0.3695], ["H", 0.3333, 1.0, 0.3474], ["H", 0.1667, 0.1667, 0.3474], ["H", 0.3333, 0.5, 0.3474], ["H", 0.5, 0.8333, 0.3474], ["H", 0.6667, 0.6667, 0.3474], ["H", 0.6667, 0.1667, 0.3474], ["H", 0.8333, 0.5, 0.3474], ["H", 0.0, 0.8333, 0.3474], ["H", 1.0, 0.3333, 0.3474], ["Ga", 0.9978, 0.5022, 0.0001], ["Ga", 0.1623, 0.833, 0.9993], ["Ga", 0.0001, 0.0018, 0.0001], ["Ga", 0.1621, 0.3314, 0.0009], ["Ga", 0.33, 0.6677, 0.0008], ["Ga", 0.3298, 0.1682, 0.9988], ["Ga", 0.4982, 0.5011, 0.9993], ["Ga", 0.6633, 0.8322, 0.0004], ["Ga", 0.4982, 0.0018, 0.9996], ["Ga", 0.6632, 0.3313, 0.9988], ["Ga", 0.8315, 0.6646, 0.9983], ["Ga", 0.8275, 0.1649, 0.9994], ["N", 0.1648, 0.6683, 0.0142], ["N", 0.3309, 0.0015, 0.0129], ["N", 0.1655, 0.1675, 0.0141], ["N", 0.3298, 0.5004, 0.0135], ["N", 0.4971, 0.8341, 0.0137], ["N", 0.4969, 0.3331, 0.0133], ["N", 0.6642, 0.6657, 0.0136], ["N", 0.8313, 0.0004, 0.0135], ["N", 0.6629, 0.1658, 0.014], ["N", 0.8291, 0.498, 0.0132], ["N", 0.9977, 0.8335, 0.0137], ["N", 0.9957, 0.3325, 0.0136], ["Ga", 0.1664, 0.6671, 0.0564], ["Ga", 0.3331, 0.0003, 0.0558], ["Ga", 0.1669, 0.1666, 0.0564], ["Ga", 0.3333, 0.5001, 0.0562], ["Ga", 0.4999, 0.8338, 0.0563], ["Ga", 0.4997, 0.3332, 0.0558], ["Ga", 0.6667, 0.6663, 0.056], ["Ga", 0.8333, 0.0004, 0.0561], ["Ga", 0.6663, 0.1668, 0.0562], ["Ga", 0.8325, 0.4998, 0.0558], ["Ga", 0.9996, 0.833, 0.0559], ["Ga", 0.9992, 0.3332, 0.0561], ["N", 0.0, 0.5, 0.0702], ["N", 0.1667, 0.8333, 0.0702], ["N", 0.0, 0.0, 0.0702], ["N", 0.1667, 0.3333, 0.0702], ["N", 0.3333, 0.6667, 0.0702], ["N", 0.3333, 0.1667, 0.0702], ["N", 0.5, 0.5, 0.0702], ["N", 0.6667, 0.8333, 0.0702], ["N", 0.5, 0.0, 0.0702], ["N", 0.6667, 0.3333, 0.0702], ["N", 0.8333, 0.6667, 0.0702], ["N", 0.8333, 0.1667, 0.0702], ["Ga", 0.0, 0.5, 0.1127], ["Ga", 0.1667, 0.8333, 0.1127], ["Ga", 0.0, 0.0, 0.1127], ["Ga", 0.1667, 0.3333, 0.1127], ["Ga", 0.3333, 0.6667, 0.1127], ["Ga", 0.3333, 0.1667, 0.1127], ["Ga", 0.5, 0.5, 0.1127], ["Ga", 0.6667, 0.8333, 0.1127], ["Ga", 0.5, 0.0, 0.1127], ["Ga", 0.6667, 0.3333, 0.1127], ["Ga", 0.8333, 0.6667, 0.1127], ["Ga", 0.8333, 0.1667, 0.1127], ["N", 0.1667, 0.6667, 0.1266], ["N", 0.3333, 1.0, 0.1266], ["N", 0.1667, 0.1667, 0.1266], ["N", 0.3333, 0.5, 0.1266], ["N", 0.5, 0.8333, 0.1266], ["N", 0.5, 0.3333, 0.1266], ["N", 0.6667, 0.6667, 0.1266], ["N", 0.8333, 1.0, 0.1266], ["N", 0.6667, 0.1667, 0.1266], ["N", 0.8333, 0.5, 0.1266], ["N", 0.0, 0.8333, 0.1266], ["N", 1.0, 0.3333, 0.1266], ["Ga", 0.1667, 0.6667, 0.1691], ["Ga", 0.3333, 1.0, 0.1691], ["Ga", 0.1667, 0.1667, 0.1691], ["Ga", 0.3333, 0.5, 0.1691], ["Ga", 0.5, 0.8333, 0.1691], ["Ga", 0.5, 0.3333, 0.1691], ["Ga", 0.6667, 0.6667, 0.1691], ["Ga", 0.8333, 1.0, 0.1691], ["Ga", 0.6667, 0.1667, 0.1691], ["Ga", 0.8333, 0.5, 0.1691], ["Ga", 0.0, 0.8333, 0.1691], ["Ga", 1.0, 0.3333, 0.1691], ["N", 0.0, 0.5, 0.183], ["N", 0.1667, 0.8333, 0.183], ["N", 0.0, 0.0, 0.183], ["N", 0.1667, 0.3333, 0.183], ["N", 0.3333, 0.6667, 0.183], ["N", 0.3333, 0.1667, 0.183], ["N", 0.5, 0.5, 0.183], ["N", 0.6667, 0.8333, 0.183], ["N", 0.5, 0.0, 0.183], ["N", 0.6667, 0.3333, 0.183], ["N", 0.8333, 0.6667, 0.183], ["N", 0.8333, 0.1667, 0.183], ["Ga", 0.0, 0.5, 0.2254], ["Ga", 0.1667, 0.8333, 0.2254], ["Ga", 0.0, 0.0, 0.2254], ["Ga", 0.1667, 0.3333, 0.2254], ["Ga", 0.3333, 0.6667, 0.2254], ["Ga", 0.3333, 0.1667, 0.2254], ["Ga", 0.5, 0.5, 0.2254], ["Ga", 0.6667, 0.8333, 0.2254], ["Ga", 0.5, 0.0, 0.2254], ["Ga", 0.6667, 0.3333, 0.2254], ["Ga", 0.8333, 0.6667, 0.2254], ["Ga", 0.8333, 0.1667, 0.2254], ["N", 0.1667, 0.6667, 0.2393], ["N", 0.3333, 1.0, 0.2393], ["N", 0.1667, 0.1667, 0.2393], ["N", 0.3333, 0.5, 0.2393], ["N", 0.5, 0.8333, 0.2393], ["N", 0.5, 0.3333, 0.2393], ["N", 0.6667, 0.6667, 0.2393], ["N", 0.8333, 1.0, 0.2393], ["N", 0.6667, 0.1667, 0.2393], ["N", 0.8333, 0.5, 0.2393], ["N", 0.0, 0.8333, 0.2393], ["N", 1.0, 0.3333, 0.2393], ["H", 0.3333, 1.0, 0.2615], ["H", 0.1667, 0.1667, 0.2615], ["H", 0.3333, 0.5, 0.2615], ["H", 0.5, 0.8333, 0.2615], ["H", 0.6667, 0.6667, 0.2615], ["H", 0.6667, 0.1667, 0.2615], ["H", 0.8333, 0.5, 0.2615], ["H", 0.0, 0.8333, 0.2615], ["H", 1.0, 0.3333, 0.2615], ["Ga", 0.0224, 0.6949, 0.8447], ["Ga", 0.5006, 0.3277, 0.6771], ["O", 0.5851, 0.7493, 0.8066], ["O", 0.7049, 0.9226, 0.7432], ["O", 0.6328, 0.4774, 0.9057], ["O", 0.8356, 0.3382, 0.6917], ["O", 0.3656, 0.2109, 0.8477], ["Sc", 0.5349, 0.6129, 0.7783], ["O", 0.6525, 0.994, 0.9066], ["O", 0.17, 0.4989, 0.699], ["Sc", 0.8197, 0.5983, 0.7763], ["Sc", 0.1422, 0.1535, 0.9313], ["O", 0.0061, 0.0413, 0.7496], ["O", 0.3154, 0.164, 0.9576], ["O", 0.8821, 0.7281, 0.8592], ["O", 0.6544, 0.0059, 0.6912], ["O", 0.7687, 0.1342, 0.8021], ["O", 0.3345, 0.6707, 0.9589], ["O", 0.5026, 0.5052, 0.648], ["Sc", 0.9808, 0.3391, 0.9395], ["O", 0.9907, 0.6445, 0.6946], ["Ga", 0.2571, 0.2817, 0.7785], ["O", 0.6856, 0.5627, 0.8056], ["O", 0.4096, 0.6686, 0.7502], ["O", 0.8876, 0.8927, 0.8033], ["O", 0.0164, 0.2155, 0.9083], ["Sc", 0.7169, 0.7308, 0.8323], ["O", 0.5185, 0.0403, 0.7533], ["O", 0.6866, 0.3524, 0.8502], ["Sc", 0.8284, 0.0001, 0.676], ["Sc", 0.1739, 0.6737, 0.9355], ["O", 0.8386, 0.6748, 0.6486], ["O", 0.0107, 0.5016, 0.6479], ["O", 0.245, 0.907, 0.7873], ["O", 0.1892, 0.0278, 0.9037], ["O", 0.0194, 0.5153, 0.9605], ["Ga", 0.0222, 0.9089, 0.8768], ["O", 0.8645, 0.2005, 0.8562], ["O", 0.8162, 0.182, 0.9596], ["O", 0.0123, 0.0576, 0.8571], ["Sc", 0.3522, 0.0523, 0.872], ["O", 0.8368, 0.8357, 0.6966], ["O", 0.4996, 0.0043, 0.6471], ["O", 0.168, 0.8287, 0.65], ["O", 0.3497, 0.8338, 0.6948], ["Sc", 0.6605, 0.1723, 0.9325], ["O", 0.6784, 0.8385, 0.6482], ["O", 0.3365, 0.3573, 0.9112], ["Sc", 0.5219, 0.8764, 0.7344], ["O", 0.502, 0.012, 0.8545], ["O", 0.0041, 0.1743, 0.6961], ["O", 0.3409, 0.1713, 0.6492], ["Sc", 0.8277, 0.4986, 0.6692], ["O", 0.553, 0.5438, 0.8504], ["O", 0.3359, 0.8431, 0.9122], ["Sc", 0.0052, 0.8323, 0.6769], ["O", 0.002, 0.0101, 0.9598], ["Sc", 0.5012, 0.8338, 0.6678], ["Sc", 0.9249, 0.4493, 0.7305], ["Ga", 0.1193, 0.7331, 0.7754], ["O", 0.9994, 0.0012, 0.6503], ["O", 0.1726, 0.999, 0.6933], ["Ga", 0.4051, 0.0764, 0.7784], ["O", 0.1116, 0.5942, 0.7511], ["O", 0.9895, 0.5457, 0.868], ["O", 0.1589, 0.8788, 0.8559], ["Sc", 0.6656, 0.6624, 0.6761], ["Sc", 0.344, 0.0045, 0.6765], ["O", 0.8341, 0.1673, 0.6489], ["Sc", 0.1761, 0.1659, 0.6756], ["Sc", 0.1932, 0.2315, 0.8462], ["O", 0.1854, 0.3962, 0.8537], ["O", 0.8358, 0.6788, 0.9592], ["Sc", 0.5407, 0.8697, 0.8734], ["O", 0.6612, 0.8344, 0.9599], ["O", 0.5029, 0.6774, 0.6915], ["Sc", 0.7861, 0.4613, 0.885], ["Sc", 0.8335, 0.8362, 0.9436], ["O", 0.1098, 0.1719, 0.8045], ["Sc", 0.0825, 0.9777, 0.7828], ["Ga", 0.0103, 0.1974, 0.7376], ["Sc", 0.7085, 0.2006, 0.7691], ["O", 0.1676, 0.3344, 0.6489], ["O", 0.7203, 0.9122, 0.8537], ["Sc", 0.3092, 0.4856, 0.9389], ["O", 0.1523, 0.4996, 0.9141], ["O", 0.4992, 0.0002, 0.9584], ["Sc", 0.0369, 0.3883, 0.8765], ["O", 0.1866, 0.3513, 0.7493], ["O", 0.4118, 0.4148, 0.7953], ["Sc", 0.3229, 0.9958, 0.9363], ["O", 0.3459, 0.3355, 0.6924], ["O", 0.6362, 0.3081, 0.9591], ["O", 0.488, 0.6971, 0.9025], ["O", 0.8296, 0.3307, 0.9087], ["Sc", 0.5417, 0.3815, 0.8261], ["O", 0.2848, 0.1388, 0.7666], ["O", 0.5145, 0.1767, 0.6921], ["Sc", 0.0011, 0.3332, 0.6713], ["Sc", 0.679, 0.1754, 0.8375], ["Sc", 0.3437, 0.4999, 0.6741], ["Sc", 0.8531, 0.0563, 0.8874], ["Sc", 0.8823, 0.055, 0.8218], ["O", 0.8918, 0.9051, 0.9039], ["Sc", 0.5076, 0.8361, 0.9365], ["O", 0.9985, 0.6432, 0.8058], ["O", 0.6987, 0.6503, 0.7516], ["O", 0.5604, 0.2088, 0.7997], ["Sc", 0.1717, 0.6705, 0.676], ["Sc", 0.4962, 0.5261, 0.8893], ["O", 0.8942, 0.2649, 0.7446], ["Ga", 0.2369, 0.5362, 0.7397], ["O", 0.6622, 0.4885, 0.6897], ["O", 0.4729, 0.4843, 0.9596], ["O", 0.1514, 0.3234, 0.9598], ["O", 0.4812, 0.1558, 0.9103], ["Ga", 0.6662, 0.1716, 0.6741], ["O", 0.7822, 0.4172, 0.7577], ["O", 0.9892, 0.7838, 0.7587], ["O", 0.669, 0.3198, 0.6473], ["Sc", 0.4976, 0.3371, 0.9359], ["O", 0.3256, 0.6605, 0.648], ["O", 0.1753, 0.8314, 0.9593], ["Sc", 0.8296, 0.8478, 0.7429]]}, "structure_after_r2scan": {"lattice_angstrom": [[9.567, 5.524, 0.0], [-9.567, 5.524, 0.0], [0.0, 0.0, 46.082]], "sites_fractional": [["Ga", 0.0037, 0.5009, 0.608], ["Ga", 0.169, 0.8337, 0.6096], ["Ga", 0.0021, 0.0007, 0.6098], ["Ga", 0.1691, 0.3333, 0.6087], ["Ga", 0.3325, 0.6644, 0.6079], ["Ga", 0.3372, 0.1681, 0.6094], ["Ga", 0.5025, 0.5005, 0.6084], ["Ga", 0.6711, 0.8339, 0.608], ["Ga", 0.5011, 0.0019, 0.6077], ["Ga", 0.6671, 0.3301, 0.608], ["Ga", 0.8357, 0.6689, 0.6084], ["Ga", 0.8339, 0.1661, 0.6085], ["N", 0.1683, 0.6682, 0.5946], ["N", 0.3334, 0.0002, 0.5949], ["N", 0.1689, 0.1665, 0.5956], ["N", 0.3346, 0.4992, 0.5947], ["N", 0.5016, 0.8327, 0.5953], ["N", 0.5022, 0.3338, 0.5948], ["N", 0.6691, 0.6671, 0.5945], ["N", 0.8369, 0.0013, 0.595], ["N", 0.669, 0.1657, 0.5941], ["N", 0.8353, 0.5005, 0.5953], ["N", 0.0032, 0.8351, 0.5954], ["N", 0.0018, 0.3328, 0.595], ["Ga", 0.1669, 0.6673, 0.5524], ["Ga", 0.3329, 0.0, 0.5526], ["Ga", 0.1669, 0.1665, 0.5529], ["Ga", 0.3334, 0.4997, 0.5524], ["Ga", 0.5003, 0.8333, 0.5526], ["Ga", 0.5, 0.3332, 0.5525], ["Ga", 0.6669, 0.6666, 0.5523], ["Ga", 0.8342, 0.0004, 0.5526], ["Ga", 0.6672, 0.1666, 0.5521], ["Ga", 0.8335, 0.5002, 0.5527], ["Ga", 0.0007, 0.834, 0.5529], ["Ga", 0.0003, 0.3332, 0.5525], ["N", 0.0, 0.5, 0.5386], ["N", 0.1667, 0.8333, 0.5386], ["N", 0.0, 0.0, 0.5386], ["N", 0.1667, 0.3333, 0.5386], ["N", 0.3333, 0.6667, 0.5386], ["N", 0.3333, 0.1667, 0.5386], ["N", 0.5, 0.5, 0.5386], ["N", 0.6667, 0.8333, 0.5386], ["N", 0.5, 0.0, 0.5386], ["N", 0.6667, 0.3333, 0.5386], ["N", 0.8333, 0.6667, 0.5386], ["N", 0.8333, 0.1667, 0.5386], ["Ga", 0.0, 0.5, 0.4961], ["Ga", 0.1667, 0.8333, 0.4961], ["Ga", 0.0, 0.0, 0.4961], ["Ga", 0.1667, 0.3333, 0.4961], ["Ga", 0.3333, 0.6667, 0.4961], ["Ga", 0.3333, 0.1667, 0.4961], ["Ga", 0.5, 0.5, 0.4961], ["Ga", 0.6667, 0.8333, 0.4961], ["Ga", 0.5, 0.0, 0.4961], ["Ga", 0.6667, 0.3333, 0.4961], ["Ga", 0.8333, 0.6667, 0.4961], ["Ga", 0.8333, 0.1667, 0.4961], ["N", 0.1667, 0.6667, 0.4822], ["N", 0.3333, 1.0, 0.4822], ["N", 0.1667, 0.1667, 0.4822], ["N", 0.3333, 0.5, 0.4822], ["N", 0.5, 0.8333, 0.4822], ["N", 0.5, 0.3333, 0.4822], ["N", 0.6667, 0.6667, 0.4822], ["N", 0.8333, 1.0, 0.4822], ["N", 0.6667, 0.1667, 0.4822], ["N", 0.8333, 0.5, 0.4822], ["N", 0.0, 0.8333, 0.4822], ["N", 1.0, 0.3333, 0.4822], ["Ga", 0.1667, 0.6667, 0.4398], ["Ga", 0.3333, 1.0, 0.4398], ["Ga", 0.1667, 0.1667, 0.4398], ["Ga", 0.3333, 0.5, 0.4398], ["Ga", 0.5, 0.8333, 0.4398], ["Ga", 0.5, 0.3333, 0.4398], ["Ga", 0.6667, 0.6667, 0.4398], ["Ga", 0.8333, 1.0, 0.4398], ["Ga", 0.6667, 0.1667, 0.4398], ["Ga", 0.8333, 0.5, 0.4398], ["Ga", 0.0, 0.8333, 0.4398], ["Ga", 1.0, 0.3333, 0.4398], ["N", 0.0, 0.5, 0.4259], ["N", 0.1667, 0.8333, 0.4259], ["N", 0.0, 0.0, 0.4259], ["N", 0.1667, 0.3333, 0.4259], ["N", 0.3333, 0.6667, 0.4259], ["N", 0.3333, 0.1667, 0.4259], ["N", 0.5, 0.5, 0.4259], ["N", 0.6667, 0.8333, 0.4259], ["N", 0.5, 0.0, 0.4259], ["N", 0.6667, 0.3333, 0.4259], ["N", 0.8333, 0.6667, 0.4259], ["N", 0.8333, 0.1667, 0.4259], ["Ga", 0.0, 0.5, 0.3834], ["Ga", 0.1667, 0.8333, 0.3834], ["Ga", 0.0, 0.0, 0.3834], ["Ga", 0.1667, 0.3333, 0.3834], ["Ga", 0.3333, 0.6667, 0.3834], ["Ga", 0.3333, 0.1667, 0.3834], ["Ga", 0.5, 0.5, 0.3834], ["Ga", 0.6667, 0.8333, 0.3834], ["Ga", 0.5, 0.0, 0.3834], ["Ga", 0.6667, 0.3333, 0.3834], ["Ga", 0.8333, 0.6667, 0.3834], ["Ga", 0.8333, 0.1667, 0.3834], ["N", 0.1667, 0.6667, 0.3695], ["N", 0.3333, 1.0, 0.3695], ["N", 0.1667, 0.1667, 0.3695], ["N", 0.3333, 0.5, 0.3695], ["N", 0.5, 0.8333, 0.3695], ["N", 0.5, 0.3333, 0.3695], ["N", 0.6667, 0.6667, 0.3695], ["N", 0.8333, 1.0, 0.3695], ["N", 0.6667, 0.1667, 0.3695], ["N", 0.8333, 0.5, 0.3695], ["N", 0.0, 0.8333, 0.3695], ["N", 1.0, 0.3333, 0.3695], ["H", 0.3333, 1.0, 0.3474], ["H", 0.1667, 0.1667, 0.3474], ["H", 0.3333, 0.5, 0.3474], ["H", 0.5, 0.8333, 0.3474], ["H", 0.6667, 0.6667, 0.3474], ["H", 0.6667, 0.1667, 0.3474], ["H", 0.8333, 0.5, 0.3474], ["H", 0.0, 0.8333, 0.3474], ["H", 1.0, 0.3333, 0.3474], ["Ga", 0.999, 0.5023, 0.0006], ["Ga", 0.1634, 0.8325, 0.9998], ["Ga", 0.0008, 0.0017, 0.0004], ["Ga", 0.1626, 0.3309, 0.0012], ["Ga", 0.3309, 0.6673, 0.0009], ["Ga", 0.3305, 0.1677, 0.9992], ["Ga", 0.4986, 0.5001, 0.9999], ["Ga", 0.6644, 0.8319, 0.0007], ["Ga", 0.4995, 0.0014, 0.9998], ["Ga", 0.6635, 0.3307, 0.9992], ["Ga", 0.8325, 0.6651, 0.9989], ["Ga", 0.8283, 0.1651, 0.9999], ["N", 0.1663, 0.6683, 0.0145], ["N", 0.3322, 0.0013, 0.0131], ["N", 0.1662, 0.1672, 0.0143], ["N", 0.3302, 0.5, 0.0138], ["N", 0.4981, 0.8338, 0.0138], ["N", 0.4975, 0.3325, 0.0136], ["N", 0.6648, 0.6654, 0.0139], ["N", 0.832, 0.0003, 0.0138], ["N", 0.6636, 0.1656, 0.0143], ["N", 0.83, 0.4979, 0.0134], ["N", 0.9991, 0.8338, 0.014], ["N", 0.9966, 0.3324, 0.014], ["Ga", 0.1667, 0.6671, 0.0565], ["Ga", 0.3333, 0.0004, 0.0557], ["Ga", 0.1669, 0.1666, 0.0564], ["Ga", 0.3332, 0.5001, 0.0562], ["Ga", 0.4999, 0.8338, 0.0562], ["Ga", 0.4997, 0.3331, 0.0558], ["Ga", 0.6667, 0.6663, 0.056], ["Ga", 0.8334, 0.0004, 0.0561], ["Ga", 0.6663, 0.1668, 0.0562], ["Ga", 0.8325, 0.4997, 0.0558], ["Ga", 0.9998, 0.8332, 0.056], ["Ga", 0.9993, 0.3331, 0.0562], ["N", 0.0, 0.5, 0.0702], ["N", 0.1667, 0.8333, 0.0702], ["N", 0.0, 0.0, 0.0702], ["N", 0.1667, 0.3333, 0.0702], ["N", 0.3333, 0.6667, 0.0702], ["N", 0.3333, 0.1667, 0.0702], ["N", 0.5, 0.5, 0.0702], ["N", 0.6667, 0.8333, 0.0702], ["N", 0.5, 0.0, 0.0702], ["N", 0.6667, 0.3333, 0.0702], ["N", 0.8333, 0.6667, 0.0702], ["N", 0.8333, 0.1667, 0.0702], ["Ga", 0.0, 0.5, 0.1127], ["Ga", 0.1667, 0.8333, 0.1127], ["Ga", 0.0, 0.0, 0.1127], ["Ga", 0.1667, 0.3333, 0.1127], ["Ga", 0.3333, 0.6667, 0.1127], ["Ga", 0.3333, 0.1667, 0.1127], ["Ga", 0.5, 0.5, 0.1127], ["Ga", 0.6667, 0.8333, 0.1127], ["Ga", 0.5, 0.0, 0.1127], ["Ga", 0.6667, 0.3333, 0.1127], ["Ga", 0.8333, 0.6667, 0.1127], ["Ga", 0.8333, 0.1667, 0.1127], ["N", 0.1667, 0.6667, 0.1266], ["N", 0.3333, 1.0, 0.1266], ["N", 0.1667, 0.1667, 0.1266], ["N", 0.3333, 0.5, 0.1266], ["N", 0.5, 0.8333, 0.1266], ["N", 0.5, 0.3333, 0.1266], ["N", 0.6667, 0.6667, 0.1266], ["N", 0.8333, 1.0, 0.1266], ["N", 0.6667, 0.1667, 0.1266], ["N", 0.8333, 0.5, 0.1266], ["N", 0.0, 0.8333, 0.1266], ["N", 1.0, 0.3333, 0.1266], ["Ga", 0.1667, 0.6667, 0.1691], ["Ga", 0.3333, 1.0, 0.1691], ["Ga", 0.1667, 0.1667, 0.1691], ["Ga", 0.3333, 0.5, 0.1691], ["Ga", 0.5, 0.8333, 0.1691], ["Ga", 0.5, 0.3333, 0.1691], ["Ga", 0.6667, 0.6667, 0.1691], ["Ga", 0.8333, 1.0, 0.1691], ["Ga", 0.6667, 0.1667, 0.1691], ["Ga", 0.8333, 0.5, 0.1691], ["Ga", 0.0, 0.8333, 0.1691], ["Ga", 1.0, 0.3333, 0.1691], ["N", 0.0, 0.5, 0.183], ["N", 0.1667, 0.8333, 0.183], ["N", 0.0, 0.0, 0.183], ["N", 0.1667, 0.3333, 0.183], ["N", 0.3333, 0.6667, 0.183], ["N", 0.3333, 0.1667, 0.183], ["N", 0.5, 0.5, 0.183], ["N", 0.6667, 0.8333, 0.183], ["N", 0.5, 0.0, 0.183], ["N", 0.6667, 0.3333, 0.183], ["N", 0.8333, 0.6667, 0.183], ["N", 0.8333, 0.1667, 0.183], ["Ga", 0.0, 0.5, 0.2254], ["Ga", 0.1667, 0.8333, 0.2254], ["Ga", 0.0, 0.0, 0.2254], ["Ga", 0.1667, 0.3333, 0.2254], ["Ga", 0.3333, 0.6667, 0.2254], ["Ga", 0.3333, 0.1667, 0.2254], ["Ga", 0.5, 0.5, 0.2254], ["Ga", 0.6667, 0.8333, 0.2254], ["Ga", 0.5, 0.0, 0.2254], ["Ga", 0.6667, 0.3333, 0.2254], ["Ga", 0.8333, 0.6667, 0.2254], ["Ga", 0.8333, 0.1667, 0.2254], ["N", 0.1667, 0.6667, 0.2393], ["N", 0.3333, 1.0, 0.2393], ["N", 0.1667, 0.1667, 0.2393], ["N", 0.3333, 0.5, 0.2393], ["N", 0.5, 0.8333, 0.2393], ["N", 0.5, 0.3333, 0.2393], ["N", 0.6667, 0.6667, 0.2393], ["N", 0.8333, 1.0, 0.2393], ["N", 0.6667, 0.1667, 0.2393], ["N", 0.8333, 0.5, 0.2393], ["N", 0.0, 0.8333, 0.2393], ["N", 1.0, 0.3333, 0.2393], ["H", 0.3333, 1.0, 0.2615], ["H", 0.1667, 0.1667, 0.2615], ["H", 0.3333, 0.5, 0.2615], ["H", 0.5, 0.8333, 0.2615], ["H", 0.6667, 0.6667, 0.2615], ["H", 0.6667, 0.1667, 0.2615], ["H", 0.8333, 0.5, 0.2615], ["H", 0.0, 0.8333, 0.2615], ["H", 1.0, 0.3333, 0.2615], ["Ga", 0.0259, 0.6937, 0.8455], ["Ga", 0.5034, 0.327, 0.6776], ["O", 0.5841, 0.7404, 0.8084], ["O", 0.704, 0.9169, 0.7442], ["O", 0.6306, 0.4742, 0.9062], ["O", 0.8372, 0.3368, 0.6922], ["O", 0.371, 0.2113, 0.8493], ["Sc", 0.5352, 0.6067, 0.7797], ["O", 0.6564, 0.9897, 0.9071], ["O", 0.1708, 0.4976, 0.6993], ["Sc", 0.8207, 0.5934, 0.7768], ["Sc", 0.1421, 0.1505, 0.9312], ["O", 0.0066, 0.0372, 0.7502], ["O", 0.3149, 0.1603, 0.9584], ["O", 0.8865, 0.7258, 0.861], ["O", 0.6572, 0.0051, 0.6914], ["O", 0.7722, 0.1302, 0.8028], ["O", 0.3368, 0.6685, 0.9594], ["O", 0.5041, 0.5068, 0.6483], ["Sc", 0.9808, 0.3388, 0.9397], ["O", 0.9933, 0.6466, 0.6945], ["Ga", 0.2593, 0.2779, 0.7784], ["O", 0.6873, 0.5579, 0.806], ["O", 0.4088, 0.6631, 0.7514], ["O", 0.8936, 0.889, 0.8048], ["O", 0.0164, 0.2156, 0.9091], ["Sc", 0.7225, 0.7268, 0.8331], ["O", 0.5179, 0.03, 0.7543], ["O", 0.6883, 0.3472, 0.851], ["Sc", 0.8304, 0.9991, 0.676], ["Sc", 0.1756, 0.6721, 0.9357], ["O", 0.8394, 0.6734, 0.6488], ["O", 0.0116, 0.5012, 0.6484], ["O", 0.2452, 0.9017, 0.7887], ["O", 0.1935, 0.0249, 0.9046], ["O", 0.0237, 0.5153, 0.9613], ["Ga", 0.029, 0.9099, 0.8772], ["O", 0.8708, 0.2, 0.8565], ["O", 0.8172, 0.1827, 0.9603], ["O", 0.021, 0.0602, 0.8578], ["Sc", 0.3579, 0.0505, 0.873], ["O", 0.8379, 0.8349, 0.6966], ["O", 0.502, 0.005, 0.6475], ["O", 0.171, 0.8294, 0.6502], ["O", 0.3512, 0.833, 0.6952], ["Sc", 0.6616, 0.1706, 0.9327], ["O", 0.6792, 0.8375, 0.6484], ["O", 0.335, 0.3509, 0.9125], ["Sc", 0.5213, 0.8681, 0.7346], ["O", 0.5092, 0.0112, 0.8561], ["O", 0.0058, 0.1731, 0.6962], ["O", 0.343, 0.1708, 0.6496], ["Sc", 0.8299, 0.4983, 0.6698], ["O", 0.5624, 0.539, 0.8512], ["O", 0.3384, 0.8408, 0.9131], ["Sc", 0.0065, 0.8316, 0.6767], ["O", 0.0015, 0.0091, 0.9604], ["Sc", 0.503, 0.8341, 0.6679], ["Sc", 0.925, 0.4414, 0.7317], ["Ga", 0.119, 0.7288, 0.7762], ["O", 0.0015, 0.0016, 0.6504], ["O", 0.1736, 0.9984, 0.6934], ["Ga", 0.4058, 0.0688, 0.7789], ["O", 0.1107, 0.5887, 0.752], ["O", 0.9928, 0.5447, 0.8691], ["O", 0.1632, 0.8765, 0.8569], ["Sc", 0.6669, 0.6625, 0.676], ["Sc", 0.3453, 0.004, 0.6769], ["O", 0.8357, 0.1671, 0.6492], ["Sc", 0.1783, 0.1658, 0.6756], ["Sc", 0.201, 0.2324, 0.8454], ["O", 0.1999, 0.3968, 0.8569], ["O", 0.8393, 0.6815, 0.96], ["Sc", 0.5458, 0.865, 0.8733], ["O", 0.6625, 0.8325, 0.9605], ["O", 0.5049, 0.6787, 0.692], ["Sc", 0.7869, 0.4619, 0.8853], ["Sc", 0.8344, 0.8355, 0.9435], ["O", 0.1113, 0.1689, 0.8045], ["Sc", 0.0842, 0.9731, 0.7834], ["Ga", 0.0122, 0.193, 0.7378], ["Sc", 0.7083, 0.191, 0.7697], ["O", 0.1698, 0.3345, 0.6493], ["O", 0.727, 0.9096, 0.8543], ["Sc", 0.3101, 0.4829, 0.9393], ["O", 0.1536, 0.4977, 0.9149], ["O", 0.5013, 0.9976, 0.9589], ["Sc", 0.0428, 0.388, 0.877], ["O", 0.1869, 0.3476, 0.7498], ["O", 0.4083, 0.4089, 0.7973], ["Sc", 0.3239, 0.9934, 0.9368], ["O", 0.3487, 0.3355, 0.6926], ["O", 0.6342, 0.3039, 0.9599], ["O", 0.4898, 0.6923, 0.9026], ["O", 0.8295, 0.3319, 0.9096], ["Sc", 0.5453, 0.3757, 0.8267], ["O", 0.2875, 0.1344, 0.7677], ["O", 0.5166, 0.1759, 0.6927], ["Sc", 0.0027, 0.3323, 0.6715], ["Sc", 0.6834, 0.1727, 0.8379], ["Sc", 0.3458, 0.5001, 0.6743], ["Sc", 0.8572, 0.0558, 0.8876], ["Sc", 0.8886, 0.0542, 0.8223], ["O", 0.9027, 0.9107, 0.9046], ["Sc", 0.5095, 0.8337, 0.9365], ["O", 0.999, 0.64, 0.8068], ["O", 0.7002, 0.6479, 0.7527], ["O", 0.5613, 0.2007, 0.8004], ["Sc", 0.1729, 0.67, 0.6764], ["Sc", 0.49, 0.5172, 0.8888], ["O", 0.8952, 0.2584, 0.7453], ["Ga", 0.2367, 0.5324, 0.7403], ["O", 0.6635, 0.4887, 0.6902], ["O", 0.4714, 0.4794, 0.9605], ["O", 0.1518, 0.3224, 0.9604], ["O", 0.4826, 0.1529, 0.9113], ["Ga", 0.6678, 0.1704, 0.6741], ["O", 0.7839, 0.4101, 0.759], ["O", 0.9906, 0.7804, 0.7595], ["O", 0.671, 0.3195, 0.6478], ["Sc", 0.4977, 0.3343, 0.9361], ["O", 0.3274, 0.6602, 0.6484], ["O", 0.1789, 0.8289, 0.9601], ["Sc", 0.8302, 0.8439, 0.7432]]}, "definitions": "The barrier for holes is the channel's valence edge less the insulator's, and that for electrons is the insulator's conduction edge less the channel's. By our own rule, the glass's valence edge passes over one filled level for every 20 anions, which in oxides usually puts it 0.2 to 0.7 eV under the highest, and with nitrogen can put it further. Its conduction edge passes over up to as many empty levels that are spread over fewer than ten atoms.", "run_times": ["r²SCAN and HSE06 on the channel's crystal (4 atoms): 11 s on 16 vCPUs (Intel Xeon).", "melt, quench and vibrations of the glass with PET-MAD, 6 runs (110 atoms): 1,062 to 2,281 s each on 4 vCPUs (AMD EPYC, Intel Xeon).", "r²SCAN relaxation of the glass in the DFT code, 6 runs (110 atoms): 134 to 514 s each on 16 vCPUs (AMD EPYC, Intel Xeon).", "levels of the glass in the DFT code, once with HSE06 and twice with dielectric-dependent PBE0, 6 runs (110 atoms): 284 to 524 s each on 16 vCPUs (AMD EPYC, Intel Xeon).", "melt and quench of the insulator on the channel with PET-MAD, 10 runs (292 atoms): 1,107 to 1,439 s each on 16 vCPUs (AMD EPYC).", "r²SCAN relaxation of the stack in the DFT code, 10 runs (382 atoms): 378 to 1,199 s each on 16 vCPUs (Intel Xeon)."]}